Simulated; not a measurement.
{"formula": "Sm3NpN4", "space_group": "P2/c", "property": "orbital make-up of the electronic states", "method": {"name": "r²SCAN, with Löwdin's projections of the states", "program": "our DFT code", "known_error": "In our tests on 61 crystals, our DFT code and VASP agreed within 0.05 eV on a centre and 1 point on a share nine times in ten, but another choice of orbitals often changes a share by 10 to 60% of itself, and typically moves a centre by 0.1 eV, or by 0.3 for an early metal's d and 0.7 for a metal's p."}, "notes": ["Our DFT code projects the states on free atoms' orbitals, made orthogonal by Löwdin's method, and our own script averages over energy, so counts and shares are approximate.", "A shell's centre is the mean energy of the middle 80% of its filled states, over all its element's atoms, and its marks are the means around their 10% and 90% points. Its count includes its share of the bonds, so a formally empty shell has one too.", "What a shell has below the lowest energy that is counted, as in the 2s bands of N, O and F, is left out, so its count can be short.", "Energies are from the Fermi level, and states are counted down to −12 eV. A shell may have gaps between its marks, so its centre is a mean and needn't be a level. Weight in a distant band can pull a mark far out, and the centre too.", "In reality the 5f states of Np are much changed by spin–orbit coupling and by correlation, which are left out, so their figures are only a rough guide.", "Densities of states are of both spins, and are converged to about 5%, except beside narrow peaks and in dips. Those at the Fermi level are averaged over about 0.1 eV, so beside a steep edge they take in its tail.", "The rest of the states lies in shells that aren't named, such as most elements' outer s, or in no orbital, as between the atoms. Most metals' empty p shells aren't projected on, so their neighbours' counts and shares take in part of that weight.", "The d shells of Sm and Np are wide enough to take in part of the neighbours' states, so their weight in the filled states and at the Fermi level can be too high.", "The remaining notes are on the crystal's structure and ground state.", "Sm is calculated as trivalent, with its 4f electrons held in the core, so their moment and levels are left out. Its PAW file is pslibrary's, regenerated with an added f projector that was set by agreement with VASP.", "A partly filled 5f shell has several states in r²SCAN, and a calculation can end in one that is up to 0.1 eV per atom above the lowest, with another gap and another ranking of the magnetic orders. In our tests, r²SCAN's volumes for metals with moments on uranium, plutonium or americium ran from 6% too small to 15% too large.", "The ground state's moments on neptunium are the spins alone, without the orbital moments that spin–orbit coupling brings. The real moments on neptunium, and their order, may be quite different, and in many such metals they vanish.", "Spin–orbit coupling, which is left out, splits the 5f bands of neptunium, and DFT can miss strong correlation in them, so the real states at the Fermi level may be quite different.", "r²SCAN can give a metal moments that are too large, or that the real one lacks, and can choose the wrong order."], "structure": {"cell": {"a": 6.141, "b": 7.094, "c": 6.142, "beta": 109.49}, "sites": [["Sm", "2e", 0, 0.1257, 0.25], ["Sm", "2e", 0, 0.6233, 0.25], ["Sm", "2f", 0.5, 0.3762, 0.25], ["Np", "2f", 0.5, 0.8731, 0.25], ["N", "4g", 0.2557, 0.3661, 0.5091], ["N", "4g", 0.2642, 0.1182, 0.9977]], "relaxed_in": "r²SCAN", "starting_structure": "a guess, made by putting other elements into a known structure and scaling its cell"}, "values": {"filled_shells": {"Sm 5d": {"electrons_per_atom": 1.6, "centre_eV": -2.98, "lower_mark_eV": -4.4, "upper_mark_eV": -0.7}, "Np 6d": {"electrons_per_atom": 1.8, "centre_eV": -3.45, "lower_mark_eV": -4.6, "upper_mark_eV": -1.8}, "Np 5f": {"electrons_per_atom": 3.8, "centre_eV": -1.41, "lower_mark_eV": -3.1, "upper_mark_eV": -0.7}, "N 2p": {"electrons_per_atom": 4.0, "centre_eV": -3.15, "lower_mark_eV": -4.3, "upper_mark_eV": -2.3}}, "states_at_the_fermi_level_per_eV_per_atom": 0.28, "mean_states_per_eV_per_atom_in_ranges_from_the_fermi_level": {"−1.5 to 0 eV": 0.33, "−0.3 to 0 eV": 0.22, "0 to 0.3 eV": 0.35, "0 to 1.5 eV": 0.56}, "shares_at_the_fermi_level_percent": {"Sm 5d": 48, "Np 5f": 35, "N 2p": 9, "Np 6d": 7, "the rest": 1}, "states_at_the_fermi_level_per_eV_per_atom_of_its_element": {"Sm 5d": 0.35, "Np 6d": 0.16, "Np 5f": 0.78, "N 2p": 0.048}}, "ground_state": {"method": "r²SCAN", "program": "our DFT code", "energy_above_hull_meV_per_atom": 0, "magnetic_order_without_4f_moments": "antiferromagnetic"}, "notes_on_the_results": {"notes": ["Within 1.5 eV of the Fermi level the density of states, per eV and atom and averaged over about 0.1 eV, is highest (0.96) at −1.10 eV. It stays above half of that from −1.23 to −0.83 eV. Unaveraged, it is under 0.002, as in a gap or a very light band, from about −1.92 to −1.27 eV."]}, "run_times": {"this_property": ["Our DFT code, r²SCAN single point with density of states (32 atoms, 90 k-points, 660-point k-mesh for the density of states, spin-polarised): 21 min on 16 vCPUs (Intel Xeon)."]}}